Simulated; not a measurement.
{"formula": "RaMg2(AsO4)2", "space_group": "R-3", "property": "refractive index and optical absorption", "method": {"name": "r²SCAN by independent particles, moved to HSE06's gap, without excitons, local fields, phonons or spin–orbit coupling", "program": "dft", "known_error": "In our tests on 54 crystals with direct gaps over 1.2 eV, it missed the refractive index measured below the gap by 3% on average, while Abbe numbers were about a quarter too high, and absorption near the edge was often only half the measured."}, "notes": ["The remaining notes are on the crystal's structure and ground state.", "Nearly all the compounds of Ra from which the hull is built are copies of like elements' compounds, so a missing competing phase is likelier than usual.", "The gap in r²SCAN is typically 20 to 30% too narrow, by our tests."], "caution": "Some of these results are doubtful; see the notes after them.", "structure": {"cell": {"a": 5.018, "c": 24.172}, "sites": [["Ra", "3a", 0, 0, 0], ["Mg", "6c", 0, 0, 0.1695], ["As", "6c", 0, 0, 0.4288], ["O", "6c", 0, 0, 0.36], ["O", "18f", 0.0064, 0.3495, 0.2154]], "relaxed_in": "r²SCAN", "starting_structure": "a guess, made by putting other elements into another crystal's structure, with its cell estimated from like compounds, by learned potentials and a fit to DFT's volumes"}, "values": {"refractive_index_at_long_wavelengths": 1.72, "electronic_permittivity": 2.95, "refractive_index_at_589_nm": 1.74, "refractive_index_at_589_nm_by_polarisation": {"across c": 1.74, "along c": 1.73}, "birefringence_at_long_wavelengths": 0.009, "birefringence_at_589_nm": 0.009, "abbe_number": 59, "onset_of_direct_absorption_at_1_per_μm_eV": 6.25, "onset_above_band_gap_eV": 0.57, "onset_of_direct_absorption_at_10_per_μm_eV": 6.62, "direct_absorption_at_589_nm_per_μm": 0, "efficiency_of_an_ideal_solar_cell_0.5_μm_thick_by_direct_absorption_percent": 0.0}, "ground_state": {"method": "r²SCAN", "program": "dft", "energy_above_hull_meV_per_atom": 0, "magnetic_order": "none"}, "notes_on_the_results": {"notes": ["Every transition is moved up by 1.16 eV, which makes the least direct gap 5.68 eV, as in HSE06. That is also its band gap.", "The transition across r²SCAN's least direct gap, at Γ, is weak: its Kane energy 2|p|²/m is 0.03 eV, as a mean over polarisations (0.04 across c and 0.00 along c). That is summed over the 2 transitions within about 0.03 eV of the lowest. The first transition at that point whose mean Kane energy is 1 eV or more lies 0.60 eV higher.", "Direct absorption that is under 1 per μm, but can still matter in a thick piece, begins at the least direct gap of 5.68 eV.", "The polarisations' onsets lie close together: their spread, from where one reaches 1 per μm to where all do, is 0.05 eV.", "Up to 13 eV, the mean ε₂, smoothed by 0.1 eV, has peaks of 2.1 at 8.2 eV, 3.3 at 10.7 eV and 3.8 at 12.2 eV.", "Spin–orbit coupling, which is left out, narrows the least direct gap by 0.08 eV, and may move the onsets by as much.", "The onsets share the error of HSE06's gap. In our tests on crystals other than halides to which it gave 4 to 6 eV, HSE06 missed 14 measured band gaps by 0.4 eV on average, nearly always too narrow, and 28 edges of absorption by as much, either way."]}, "run_times": {"this_property": ["HSE06 single point (13 atoms, 32 k-points): 11 s on 16 vCPUs (Intel Xeon).", "r²SCAN single point with independent-particle optics, 2 runs (13 atoms, 108 k-points): 18 s (1 k-point for the optics, 30 empty bands) and 6.7 min (44 empty bands, k·p interpolation between the k-points) on 4 vCPUs (Intel Xeon).", "Together these used 31 vCPU-minutes."]}}